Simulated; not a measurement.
{"formula": "Ta3MoS8", "space_group": "Cm", "property": "band gap", "method": {"name": "HSE06, without phonons or spin–orbit coupling", "program": "dft", "known_error": "In our tests HSE06 left no gap in two magnets that are measured to have one of about 1 eV or more."}, "notes": ["The calculation keeps the crystal's symmetry, so it could miss a gap that needs orbitals or charges to order, or atoms to pair.", "Spin–orbit coupling, which is left out, can open a gap in a partly filled 4d or 5d shell.", "An atomic sphere holds only a third to three quarters of a 4d or 5d ion's spin.", "The remaining notes are on the crystal's structure and ground state.", "The magnetic orders were compared without spin–orbit coupling, which is strong on Ta, and can change which is lowest.", "r²SCAN+rVV10 can give a metal moments that are too large, or that the real one lacks, and can choose the wrong order."], "values": {"band_gap_eV": 0.0, "sizes_of_the_largest_moments_within_atomic_spheres_μB": {"Ta": 0.37, "Mo": 0.12}}, "structure": {"cell": {"a": 24.532, "b": 3.295, "c": 5.704, "beta": 94.47}, "sites": [["Ta", "2a", 0, 0, 0], ["Ta", "2a", 0.2502, 0, 0.7447], ["Ta", "2a", 0.4999, 0, 0.5018], ["Mo", "2a", 0.7503, 0, 0.2501], ["S", "2a", 0.0638, 0, 0.3541], ["S", "2a", 0.1883, 0, 0.0645], ["S", "2a", 0.3124, 0, 0.106], ["S", "2a", 0.4358, 0, 0.8114], ["S", "2a", 0.5644, 0, 0.8545], ["S", "2a", 0.6872, 0, 0.5574], ["S", "2a", 0.8135, 0, 0.5997], ["S", "2a", 0.9362, 0, 0.3109]], "relaxed_in": "r²SCAN+rVV10", "starting_structure": "a calculated one from the Materials Project"}, "ground_state": {"method": "r²SCAN+rVV10", "program": "dft", "energy_above_hull_meV_per_atom": 7, "band_gap_eV": 0.0, "band_gap_with_spin_orbit_eV": 0.0, "magnetic_order": "antiferromagnetic"}, "run_times": {"this_property": ["HSE06 single point with band energies, 2 runs (24 atoms, 45 k-points, bands at 11 k-points, spin-polarised): 3.2 to 4.0 h each on 32 vCPUs (AMD EPYC).", "PBEsol+U single point, 6 runs (24 atoms, 10 k-points, spin-polarised): 19 to 49 s each on 4 vCPUs, summing to 2.8 min.", "PBEsol+U search for the lowest filling of the orbitals (24 atoms, 10 k-points, spin-polarised, light settings): 88 s on 4 vCPUs (Intel Xeon Platinum 8488C).", "Together these used 230 vCPU-hours."]}}